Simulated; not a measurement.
{"formula": "BaSrGe", "space_group": "Pnma", "property": "elastic stiffness", "method": {"name": "r²SCAN, from the stresses under strains of about 1% with the atoms relaxed, at 0 K", "program": "dft", "known_error": "In our tests of r²SCAN on semiconductors and insulators without moments, the bulk modulus was typically 6% from the measured one (167 crystals), and the shear modulus 4%, mostly too high (57)."}, "notes": ["The constants are the independent ones, in Voigt's notation, with x along a and y in the plane of a and b.", "The first three moduli are a polycrystal's, as Hill's means of Reuss's and Voigt's bounds, and they give the sound speeds and the Debye temperature. The hydrostatic bulk modulus is a single crystal's, in the limit of zero pressure. The minimum conductivity is Cahill's estimate of what vibrations alone would carry in the same solid fully disordered, at high temperature, and isn't the crystal's.", "An elastically stable crystal can still have unstable vibrations."], "caution": "The crystal's structure or ground state is in some doubt; see the notes after the results.", "structure": {"cell": {"a": 8.626, "b": 5.272, "c": 9.626}, "sites": [["Ba", "4c", 0.0257, 0.25, 0.1753], ["Sr", "4c", 0.1447, 0.25, 0.5796], ["Ge", "4c", 0.2671, 0.25, 0.8978]], "relaxed_in": "r²SCAN", "starting_structure": "a calculated one from the Open Quantum Materials Database"}, "values": {"bulk_modulus_GPa": 28.3, "shear_modulus_GPa": 16.2, "young_modulus_GPa": 40.9, "poisson_ratio": 0.26, "elastically_stable": true, "elastic_constants_GPa": {"C11": 43.6, "C12": 14.5, "C13": 21.5, "C22": 51.4, "C23": 20.5, "C33": 47.5, "C44": 17.5, "C55": 15.7, "C66": 20.7}, "density_g_per_cm3": 4.51, "hydrostatic_bulk_modulus_GPa": 28.2, "bulk_modulus_bounds_GPa": [28.2, 28.4], "shear_modulus_bounds_GPa": [15.9, 16.5], "universal_anisotropy_index": 0.19, "bulk_over_shear_modulus": 1.74, "young_moduli_along_x_y_z_GPa": [33.2, 41.7, 33.1], "linear_compressibilities_along_x_y_z_per_TPa": [14.4, 11.6, 9.54], "longitudinal_sound_speed_km_per_s": 3.32, "transverse_sound_speed_km_per_s": 1.9, "mean_sound_speed_km_per_s": 2.11, "debye_temperature_K": 189, "minimum_lattice_thermal_conductivity_W_per_m_K": 0.36}, "ground_state": {"method": "r²SCAN", "program": "dft", "energy_above_hull_meV_per_atom": 0, "magnetic_order": "none"}, "notes_on_the_results": {"notes": ["The remaining notes are on the crystal's structure and ground state.", "Learned potentials relaxed some other structures of this formula and put them higher, and DFT didn't calculate them, so one may still be lower.", "In r²SCAN, a gap as narrow as this crystal's is often half the real one, or less."]}, "run_times": {"this_property": ["r²SCAN relaxation in a fixed cell for the elastic constants, 6 runs (12 atoms, 728 k-points): from 3.1 min (4 steps) to 4.8 min (5 steps) on 16 vCPUs (AMD EPYC), summing to 22 min."]}}